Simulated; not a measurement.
{"formula": "K3PbCe3S8", "space_group": "R-3m", "property": "magnetic ground state among collinear orders", "method": {"name": "r²SCAN+rVV10", "program": "dft", "known_error": "On compounds of Ce, Yb and the actinides in our tests, it told rightly whether a magnet has a net moment or is an antiferromagnet in 29 of 41, and gave moments to 30 of 43 that have no magnetic order. Its competing phases and elements may have used any of our builds. Put on one zero, their energies agreed within 0.13 meV per atom in nine of ten, but about one magnetic run in fifty ended in another state."}, "notes": ["The moments are spins alone, and a site's is that within a sphere whose radius is about 0.4 of its atom's shortest bond.", "The values with spin–orbit coupling rest on a further run, with no atom moved and the spins started along c. All the others leave it out.", "The polarisation is averaged over about 0.1 eV.", "r²SCAN leaves the 4f electron of trivalent Ce at the Fermi level, which can make an insulator a metal. A partly filled 4f shell has several states in r²SCAN, and a calculation can end in one that is up to 0.1 eV per atom above the lowest.", "r²SCAN+rVV10 can give a metal moments that are too large, or that the real one lacks, and can choose the wrong order.", "The moment on Ce is the spin alone, without the orbital moment, which opposes the spin and is usually larger."], "caution": "Some of these results are doubtful; see the notes after them.", "values": {"magnetic_order": "ferromagnetic", "kind_of_order_is_decided_in_this_method": false, "net_moment_μB_per_formula_unit": 1.0, "magnetisation_T": 0.027, "site_moments_μB": {"Ce": 0.4}, "spin_polarisation_at_fermi_level_percent": 100, "whole_band_gap_of_the_insulating_spin_eV": 1.12, "with_spin_orbit": {"sizes_of_spin_moments_μB": {"Ce": 0.37}, "net_spin_moment_μB_per_formula_unit": 0.95}, "without_it_on_the_same_k_points": {"sizes_of_spin_moments_μB": {"Ce": 0.4}, "net_spin_moment_μB_per_formula_unit": 1.0}, "list_of_orders": [{"order": "parallel spins", "energy_meV_per_magnetic_atom": 0}, {"order": "spins opposed in 1/3 of the Ce–Ce pairs at 4.15 Å, 2/3 at 7.19 Å and 2/3 at 7.58 Å", "energy_meV_per_magnetic_atom": 0.8}, {"order": "spins opposed in 2/3 of the Ce–Ce pairs at 4.15 Å, 2/3 at 7.19 Å and 1/3 at 7.58 Å", "energy_meV_per_magnetic_atom": 2.1}, {"order": "spins opposed in 2/3 of the Ce–Ce pairs at 4.15 Å, 1/3 at 7.19 Å and 1/3 at 7.58 Å", "energy_meV_per_magnetic_atom": 2.1}]}, "structure": {"cell": {"a": 8.297, "c": 21.581}, "sites": [["K", "9d", 0.5, 0, 0.5], ["Pb", "3a", 0, 0, 0], ["Ce", "9e", 0.5, 0, 0], ["S", "6c", 0, 0, 0.2638], ["S", "18h", 0.1571, 0.8429, 0.5986]], "relaxed_in": "r²SCAN+rVV10", "starting_structure": "a calculated one from the Alexandria database"}, "ground_state": {"method": "r²SCAN+rVV10", "program": "dft", "energy_above_hull_meV_per_atom": 59}, "notes_on_the_results": {"notes": ["By their coarse meshes of k-points, the list's energies can be several meV off.", "The magnetic order is undecided, since the lowest states are too close to rank with confidence. One of them has opposed spins and no net moment, and the values are for another.", "This is the lowest state found from seven collinear starts. The list's distances and energies, per Ce, are from rougher runs with fewer k-points, on the structure relaxed from parallel spins. With the full k-points, and relaxed only where that promised a gain, the best other state lies 0.9 meV per Ce higher. The list leaves out further states, from +2.1 up.", "The ground state's Fermi level lies less than 0.1 eV above a gap of about 0.3 eV, with 1 electron between them for every 15 atoms, and less than 0.1 eV below a gap of about 0.4 eV, with 2 holes between them for every 15 atoms. It is a half-metal, with its gap in the minority spin."]}}